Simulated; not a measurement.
{"film": "amorphous In–Ga–Zn oxide (In:Ga:Zn = 2:3:1)", "defect": "an oxygen vacancy", "method": "Plane-wave PAW DFT in VASP 6.6.1, with the potentials In_d, Ga_d_GW, Zn, O and H, at 450 eV, in a periodic amorphous cell of about 72 metal atoms, made self-consistent at the one k-point (¼, ¼, ¼). Each run begins with a rough one in PBEsol, which in a charged cell gives a BRMIX warning, as it starts from neutral atoms. Every run is a single point at a structure that r²SCAN relaxed in our DFT code, in a cell that a learned potential had quenched. A defect's structure is a minimum from a search about one site. It needn't be the lowest there, nor its charge the stable one. The cell has one defect for about 100 O, and a uniform background cancels any charge. Its O are matched to the perfect film's by the least movement, which also names any vacant site, and a distance from the defect is from the nearest of that site and its H. r²SCAN and LAK are meta-GGAs, and HSE06 is a screened hybrid. A shift is a core electron's binding energy, as XPS sees it, less its element's mean in the perfect cell. An initial-state shift has no hole, and is that of the depth of r²SCAN's 1s level, for the metals too. A shift with the hole comes from the cost in total energy of taking an electron from one atom's O 1s, In 3d, Ga 2p or Zn 2p shell and out of the cell, while the valence electrons relax, without spin, and the atoms and the other core electrons are held. That cost less the 1s level's depth is set against its mean over eight O, or two atoms of that metal, drawn at random from the perfect cell, and the difference is added to the initial-state shift. A defect's cell is aligned with the perfect one on the levels of the half of the atoms that lie furthest from the defect. The atoms described are any hydroxyl's O, the nearest metal to any H on metal and, where electrons are trapped, the nearby metal or pair of metals whose spheres gain most s electrons in r²SCAN. Beside an H, those must also match the metals that hold the electrons in our DFT code. If that leaves no O or no metal, the most changed one is added, which is that within 4 Å whose 1s level the defect moves most, up or down. In, Ga and Zn count as bonded to O within 2.65, 2.35 and 2.5 Å, and to H within 2.45, 2.2 and 2.25, and H to O within 1.3.", "film's_making": "The film is modelled by 8 cubic, periodic and stoichiometric cells of 174 atoms, with no surface and no hydrogen of their own. A learned potential cooled each from a melt, at 10 K/ps from 1,900 to 700 K, at no pressure. r²SCAN relaxed the cells to zero pressure, though a cube keeps a shear stress of about 1 GPa, and aged them: it put a vacancy (neutral, and +2) or a proton at each O, or a hydride beside each metal atom, relaxed, undid that and relaxed again, and kept any form that was over 0.04 eV lower with no O–O or metal–metal bond. A wider search can still find lower ones. A sputtered or ALD film isn't made so, and its structure may differ.", "known_errors": "An initial-state shift can have the wrong sign beside a defect: in our first 450 or so defects, r²SCAN's hole added 0.4 to 1.0 eV at a hydroxyl, and took 0.3 to 1.0 eV from a metal with trapped electrons, 0.2 ± 0.1 from a hydride's metal and 0.1 ± 0.2 from an O beside a vacancy. Beside a charged defect that was alone, with no free carriers, the shifts would be roughly 0.2 eV higher for each positive charge and lower for each negative one, which can be 100% of them, and that isn't added. The few drawn atoms leave the zero of the shifts with a hole unsure by about 0.04 eV, or 8% of a shift of 0.5 eV. In five defects' cells, a cutoff of 600 eV or four k-points moved r²SCAN's shifts by at most 0.01 eV, or 2% of their mean size. Between gases, such shifts were within about 5% of those of PySCF with all electrons, though each metal had only two or three gases. No larger cell was tried, and no second code has repeated a film.", "lab_check": "Against hydroxyls' measured O 1s shifts in eight crystalline hydroxides and oxyhydroxides, r²SCAN's were 14% (0.16 eV) off on average, mostly too small, which passes our bar of 25%. LAK's and HSE06's were 12% off. In amorphous InGaZnO₄, ZnGa₂O₄ and ZnAl₂O₄, seven separations of O 1s from a metal's line, less the same in that metal's own oxide, were 92% (0.23 eV) off in r²SCAN, which misses that bar, though the sources themselves scatter by 0.1 to 0.3 eV. The shifts of metal–metal bonds in GaSe and InSe had the right sign and were 33% too small, but are too few for a test. No shift at a vacancy or a hydride was checked.", "series": "XPS shifts: oxygen vacancies in amorphous In–Ga–Zn oxide (In:Ga:Zn = 2:3:1)", "cell": {"name": "cell 7, site 93", "atoms_with_no_defect": "In24 Ga36 Zn12 O102", "side_Å": 12.98, "film's_density_g/cm³": 5.81}, "charge": "0", "metals_about_the_vacant_site_in_the_perfect_film": "In3", "atoms_within_4_Å_of_the_defect_or_described_below,_by_their_numbers_in_this_cell,_xyz_in_Å": "the vacant site: 0.00 0.00 0.00; In 10: 1.08 0.95 -0.06; In 0: 0.62 -1.65 -1.11; In 3: -2.10 0.06 -0.69; O 128: -1.12 -1.08 -2.20; O 146: -2.29 -1.13 0.96; O 165: 2.05 1.09 1.76; O 142: 2.64 0.35 -1.40; O 166: 0.18 -1.67 2.49; O 118: -2.25 2.02 0.02; O 141: 0.57 2.99 -0.50; Ga 58: -1.20 -2.47 1.54; O 150: -0.52 -3.14 -0.03; Zn 69: 1.10 0.00 3.08; O 102: 2.43 -2.26 -0.17; O 81: 0.53 1.48 -3.08; Ga 56: -1.26 3.26 -0.84; O 169: -1.77 1.76 2.92", "atoms": [{"line": "O 1s of atom 128", "is": "the most changed O within 4 Å", "neighbours_(and_how_many_O_each_metal_has)": "Ga at 1.83 Å (4 O), In at 2.12 Å (4 O), In at 2.13 Å (4 O)", "from_the_defect_Å": 2.69, "in_the_perfect_film": "Ga at 1.81 Å (4 O), In at 2.11 Å (5 O), In at 2.18 Å (5 O)", "moved_from_there_Å": 0.11, "initial-state_shift_in_r²SCAN_eV": 0.1, "of_which_the_change_from_the_perfect_film_eV": 0.46, "shift_with_the_hole_eV": {"r²SCAN": -0.09, "LAK": -0.13, "HSE06": -0.11}}, {"line": "In 3d of atom 10", "is": "a metal with a share of the trapped electrons", "neighbours": "O at 2.06, 2.14 and 2.15 Å; nearest metal In at 2.84 Å", "from_the_defect_Å": 1.44, "in_the_perfect_film": "O at 2.02, 2.05, 2.07 and 2.08 Å; nearest metal Ga at 3.19 Å", "moved_from_there_Å": 0.6, "s_electrons_gained_in_r²SCAN": 0.13, "initial-state_shift_in_r²SCAN_eV": 0.07, "of_which_the_change_from_the_perfect_film_eV": 0.34, "shift_with_the_hole_eV": {"r²SCAN": -0.54, "LAK": -0.6, "HSE06": -0.57}}, {"line": "In 3d of atom 0", "is": "a metal with a share of the trapped electrons", "neighbours": "O at 2.12, 2.13, 2.15 and 2.16 Å; nearest metal In at 2.84 Å", "from_the_defect_Å": 2.08, "in_the_perfect_film": "O at 2.08, 2.11, 2.13, 2.15 and 2.18 Å; nearest metal In at 3.18 Å", "moved_from_there_Å": 0.02, "s_electrons_gained_in_r²SCAN": 0.06, "initial-state_shift_in_r²SCAN_eV": 0.28, "of_which_the_change_from_the_perfect_film_eV": 0.56, "shift_with_the_hole_eV": {"r²SCAN": -0.19, "LAK": -0.25, "HSE06": -0.24}}], "other_atoms_within_4_Å": {"columns": "the atom (and its neighbours), its distance from the defect in Å, its initial-state shift in r²SCAN, and the change in that from the perfect film, in eV", "rows": ["In 3 (4 O, was 5 O) 2.21 0.30 0.66", "O 146 (InGaZn) 2.73 -0.33 0.32", "O 165 (In2Zn) 2.91 -0.62 -0.20", "O 142 (InGaZn) 3.01 -0.36 -0.23", "O 166 (Ga2Zn) 3.01 -0.52 -0.01", "O 118 (In2Ga) 3.02 0.22 0.21", "O 141 (InGa2, was In2Ga2) 3.09 0.49 -0.10", "Ga 58 (4 O) 3.15 -0.59 0.07", "O 150 (InGa2) 3.18 0.02 0.16", "Zn 69 (4 O) 3.27 0.22 0.01", "O 102 (In3Zn) 3.33 0.11 0.05", "O 81 (InGa2) 3.45 -0.42 0.02", "Ga 56 (4 O) 3.60 -0.02 0.03", "O 169 (InGa2) 3.84 0.33 0.07"]}, "initial-state_shifts_in_r²SCAN_of_the_cell's_101_O": {"mean_change_from_the_perfect_film_of_the_11_within_4_Å_eV": 0.07, "greatest_eV": {"here": 0.7, "at_the_same_sites_in_the_perfect_film": 0.7}, "number_over_+0.8_eV": {"here": 0, "at_the_same_sites_in_the_perfect_film": 0}}, "mean_seconds_for_one_hole_on_16_vCPUs,_with_the_last_two_starting_from_r²SCAN's_orbitals": {"the start in PBEsol": 215, "r²SCAN": 354, "LAK": 446, "HSE06": 2463}, "run_times": ["r²SCAN ground state, with core levels and field gradients, in VASP, 2 runs (173 to 174 atoms): 619 to 748 s each on 16 vCPUs (AMD EPYC, Intel Xeon).", "single points with a core hole in r²SCAN, then LAK, then HSE06, in VASP, 3 runs (173 atoms): 3,103 to 4,165 s each on 16 vCPUs (AMD EPYC, Intel Xeon).", "LAK ground state, with core levels and field gradients, in VASP (173 atoms): 850 s on 16 vCPUs (AMD EPYC).", "HSE06 ground state, with core levels and field gradients, in VASP (173 atoms): 2,492 s on 16 vCPUs (AMD EPYC)."]}